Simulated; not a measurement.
{"formula": "RbCaZnBr5", "space_group": "C2/c", "property": "spin–orbit splittings at the band edges", "method": {"name": "r²SCAN with spin–orbit coupling", "program": "dft", "known_error": "In our tests on 11 semiconductors with no atom heavier than tellurium, r²SCAN's split-off energies were typically 5% under the measured ones (in Carrier and Wei, arXiv:cond-mat/0403409), while its gaps are usually too narrow, and its spin splittings have had only one test against measurement (Sakano et al., arXiv:1205.3005)."}, "notes": ["The bands, and so the gap, were made self-consistent with spin–orbit coupling, with no atom moved.", "The crystal has an inversion, which with time reversal keeps every level twofold, so no band's spins are split.", "The remaining notes are on the crystal's structure and ground state.", "The gap of a halide in r²SCAN+rVV10 is typically 25 to 35% too narrow, by our tests."], "caution": "Some of these results are doubtful; see the notes after them.", "values": {"r²SCAN_gap_without_the_coupling_eV": 4.43, "r²SCAN_gap_with_the_coupling_eV": 4.31, "valence_top_at": "Γ", "conduction_bottom_at": "Γ", "valence_spin_splitting_meV": 0, "valence_spin_splitting_coefficient_α_eV_Å": 0, "conduction_spin_splitting_meV": 0, "conduction_spin_splitting_coefficient_α_eV_Å": 0}, "structure": {"cell": {"a": 9.369, "b": 12.492, "c": 10.073, "beta": 113.22}, "sites": [["Rb", "4e", 0, 0.3534, 0.25], ["Ca", "4a", 0, 0, 0], ["Zn", "4e", 0, 0.6854, 0.25], ["Br", "4e", 0, 0.0893, 0.25], ["Br", "8f", 0.1208, 0.2106, 0.6219], ["Br", "8f", 0.1809, 0.4248, 0.942]], "relaxed_in": "r²SCAN+rVV10", "starting_structure": "a calculated one from the Alexandria database"}, "ground_state": {"method": "r²SCAN+rVV10", "program": "dft", "energy_above_hull_meV_per_atom": 25, "magnetic_order": "none"}, "notes_on_the_results": {"notes": ["Without the coupling, the valence edge at Γ has three levels within 131 meV. With it, the second pair of levels there lies 101 meV lower than the first, and the third 207 meV lower. The closest fit to one threefold level has a split-off energy of 127 meV. That doesn't count as a value, since without the coupling another level lies only 15 meV beyond them, and may be among those pairs.", "Without the coupling, the conduction edge isn't a threefold level that lies clear of the other bands, so it gets no split-off energy."]}, "run_times": {"this_property": ["r²SCAN single point (16 atoms, 3×3×3 k-mesh): 14 s on 4 vCPUs (Intel Xeon).", "r²SCAN single point (16 atoms, 84 k-points): 5 s on 16 vCPUs (AMD EPYC).", "r²SCAN single point with band energies (16 atoms, 3×3×3 k-mesh, bands at 51 k-points): 6 s on 16 vCPUs (AMD EPYC).", "r²SCAN single point with band energies (16 atoms, 3×3×3 k-mesh, bands at 5 k-points): 14 s on 4 vCPUs (Intel Xeon).", "r²SCAN+SOC single point with band energies (16 atoms, 3×3×3 k-mesh, with a search for the band edges over many further k-points): 9 s on 16 vCPUs (AMD EPYC).", "Together these used 7.2 vCPU-minutes."]}}